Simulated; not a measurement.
{"formula": "Y3ZnSi3", "space_group": "Imm2", "property": "magnetic ground state among collinear orders", "method": {"name": "r²SCAN", "program": "dft", "known_error": "On metals with no moment on V to Ni or in an f shell in our tests, it told rightly whether a magnet has a net moment or is an antiferromagnet in 4 of 7, gave moments to 7 of 18 that have no magnetic order, and made weak magnets' moments several times too large. Its competing phases and elements may have used any of our builds. Put on one zero, their energies agreed within 0.13 meV per atom in nine of ten, but about one magnetic run in fifty ended in another state."}, "notes": ["The moments are spins alone, and a site's is that within a sphere whose radius is about 0.4 of its atom's shortest bond.", "A label such as Y1 counts that element's sites, in the structure's order."], "caution": "Some of these results are doubtful; see the notes after them.", "values": {"magnetic_order": "ferromagnetic", "kind_of_order_is_decided_in_this_method": false, "net_moment_μB_per_formula_unit": 0.49, "magnetisation_T": 0.039, "site_moments_μB": {"Y1": 0.08, "Y2": 0.08}, "spin_polarisation_at_fermi_level_percent": -10, "list_of_orders": [{"order": "parallel spins", "energy_meV_per_magnetic_atom": 0}, {"order": "no moments", "energy_meV_per_magnetic_atom": 8.3}]}, "structure": {"cell": {"a": 3.917, "b": 4.211, "c": 17.777}, "sites": [["Y", "2a", 0, 0, 0], ["Y", "2a", 0, 0, 0.3709], ["Y", "2b", 0, 0.5, 0.6811], ["Zn", "2b", 0, 0.5, 0.2516], ["Si", "2a", 0, 0, 0.5396], ["Si", "2a", 0, 0, 0.8283], ["Si", "2b", 0, 0.5, 0.12]], "relaxed_in": "r²SCAN", "starting_structure": "a calculated one from the Alexandria database"}, "ground_state": {"method": "r²SCAN", "program": "dft", "energy_above_hull_meV_per_atom": 42}, "notes_on_the_results": {"notes": ["By their coarse meshes of k-points, the list's energies can be several meV off.", "The polarisation is averaged over about 0.1 eV, and is negative since it favours the minority spin.", "The magnetic order is undecided, since a rougher run with opposed spins, which are slight within the atomic spheres, ended near or below parallel spins and wasn't followed up. The values are for the lowest of the other states. DFT often gives a metal weak moments that the real one lacks, so this one's may not be real.", "No state is clearly lower than this one, of those found from seven collinear starts. The list's distances and energies, per magnetic atom, are from rougher runs with fewer k-points, on the structure relaxed from parallel spins. With the two compared states relaxed and with the full k-points, the best other state lies 7.0 meV per magnetic atom higher. One rougher run, whose opposed spins are slight within the atomic spheres, ended 1.9 meV per magnetic atom below parallel spins, and isn't counted among the other states. So parallel spins may lead by less or not at all. The atoms that count as magnetic here are 2/3 of the Y."]}}